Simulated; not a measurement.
{"formula": "Sc6Mn2In", "space_group": "Immm", "property": "magnetic ground state among collinear orders", "method": {"name": "r²SCAN", "program": "dft", "known_error": "On metals of V to Ni other than oxides and halides in our tests, it told rightly whether a magnet has a net moment or is an antiferromagnet in 82 of 96, made strong magnets' net moments 14% too large on average, and gave moments to 13 of 22 that have no magnetic order. Its competing phases and elements may have used any of our builds. Put on one zero, their energies agreed within 0.13 meV per atom in nine of ten, but about one magnetic run in fifty ended in another state."}, "notes": ["The moments are spins alone, and a site's is that within a sphere whose radius is about 0.4 of its atom's shortest bond.", "A label such as Sc1 counts that element's sites, in the structure's order.", "Plain r²SCAN's moments in the antiferromagnetic metals that we tested were about right where the measured ones are large, but 1 to 2 μB too high where those are about 2 μB or less. Plain r²SCAN also gives moments, small or large, to many metals that have no magnetic order."], "caution": "Some of these results are doubtful; see the notes after them.", "values": {"magnetic_order": "antiferromagnetic", "kind_of_order_is_decided_in_this_method": true, "net_moment_μB_per_formula_unit": 0.0, "site_moments_μB": {"Sc1": [0.15, -0.15, 0.03, -0.03], "Sc2": [0.1, -0.1], "Sc3": [0.41, -0.41], "Mn1": [3.32, -3.32], "Mn2": [3.06, -3.06]}, "list_of_orders": [{"order": "parallel spins", "energy_meV_per_magnetic_atom": 0}, {"order": "spins opposed in none of the Mn2–Mn2 pairs at 2.46 Å, none of the Mn1–Mn1 pairs at 2.59 Å, half of the Mn1–Mn2 pairs at 5.72 Å and half of the Mn2–Mn2 pairs at 6.82 Å", "energy_meV_per_magnetic_atom": 15.9}, {"order": "the ground state's order (spins opposed in none of the Mn2–Mn2 pairs at 2.46 Å, all of the Mn1–Mn1 pairs at 2.59 Å, none of the Mn1–Mn2 pairs at 5.72 Å and half of the Mn2–Mn2 pairs at 6.82 Å)", "energy_meV_per_magnetic_atom": 17.0}, {"order": "spins opposed in all of the Mn2–Mn2 pairs at 2.46 Å, none of the Mn1–Mn1 pairs at 2.59 Å, half of the Mn1–Mn2 pairs at 5.72 Å and half of the Mn2–Mn2 pairs at 6.82 Å", "energy_meV_per_magnetic_atom": 41}]}, "structure": {"cell": {"a": 9.255, "b": 8.934, "c": 9.533}, "sites": [["Sc", "8l", 0, 0.2865, 0.2424], ["Sc", "8m", 0.2151, 0, 0.1849], ["Sc", "8n", 0.2815, 0.3123, 0], ["Mn", "4g", 0, 0.1353, 0], ["Mn", "4i", 0, 0, 0.3721], ["In", "2b", 0, 0.5, 0.5], ["In", "2d", 0.5, 0, 0.5]], "relaxed_in": "r²SCAN", "starting_structure": "a calculated one from the Alexandria database"}, "ground_state": {"method": "r²SCAN", "program": "dft", "energy_above_hull_meV_per_atom": 62}, "notes_on_the_results": {"notes": ["By their coarse meshes of k-points, the list's energies can be several meV off.", "Spins are opposed in all of the Mn1–Mn1 pairs at 2.42 Å and in none of the Mn2–Mn2 pairs at 2.44 Å.", "This is the lowest state found from 19 collinear starts. The list's distances and energies, per Mn, are from rougher runs with fewer k-points, on the structure relaxed from parallel spins. With the two compared states relaxed and with the full k-points, this state lies 10.2 meV per Mn below parallel spins. The list leaves out further states, from +29 up.", "By our own fit to the orders' energies, the couplings compete. So a non-collinear order, which this search leaves out, may be lower.", "In its magnetic order, a distortion shifts atoms by up to 0.03 Å, which is averaged out in the structure that is given."]}}